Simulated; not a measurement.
{"formula": "Cs3RbMo2O8", "space_group": "P-3m1", "property": "Bader charges", "method": {"name": "r²SCAN, with Bader's analysis of the density", "program": "our DFT code", "known_error": "In our tests on over 100 crystals, our DFT code's and VASP's mean charges of an element differed by 0.01 e in the median, and by about 0.3 e at most, in perchlorates, where our DFT code's match a calculation with all the electrons."}, "notes": ["A Bader charge is not an oxidation state: in a salt it's usually smaller, and in an alloy it also counts how the atoms share the space.", "Our own script averages the atoms' charges, and gives any maximum of the density on a bond between two like atoms of a non-metal or metalloid to those atoms.", "The remaining notes are on the crystal's structure and ground state.", "In a wide-gap oxide of Ti, V, Nb, Ta, Mo or W, the gap in r²SCAN is typically 0 to 15% below the measured edge of absorption, by our tests."], "structure": {"cell": {"a": 6.561, "c": 8.489}, "sites": [["Cs", "1a", 0, 0, 0], ["Cs", "2d", "1/3", "2/3", 0.3341], ["Rb", "1b", 0, 0, 0.5], ["Mo", "2d", "1/3", "2/3", 0.7903], ["O", "2d", "1/3", "2/3", 0.997], ["O", "6i", 0.1872, 0.8128, 0.7163]], "relaxed_in": "r²SCAN", "starting_structure": "a calculated one from the Alexandria database"}, "values": {"mean_charges_e": {"Cs": 0.89, "Rb": 0.88, "Mo": 2.65, "O": -1.11}, "mean_basin_volumes_Å3": {"Cs": 36.8, "Rb": 24.8, "Mo": 11.4, "O": 19.8}}, "ground_state": {"method": "r²SCAN", "program": "our DFT code", "energy_above_hull_meV_per_atom": 1, "magnetic_order": "none"}, "run_times": {"this_property": ["Our DFT code, r²SCAN single point with Bader charges (14 atoms, 144 k-points): 21 s on 4 vCPUs (Intel Xeon)."]}}